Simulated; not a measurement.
{"formula": "K3BiHg2O6", "space_group": "C2/m", "property": "refractive index and optical absorption", "method": {"name": "r²SCAN by independent particles, moved to HSE06's gap, without excitons, local fields, phonons or spin–orbit coupling", "program": "dft", "known_error": "In our tests on 54 crystals with direct gaps over 1.2 eV, it missed the refractive index measured below the gap by 3% on average, while Abbe numbers were about a quarter too high, and absorption near the edge was often only half the measured."}, "notes": ["If p, d or f levels of Bi and Hg form a band edge, spin–orbit coupling mixes them, which can brighten a weak or forbidden transition, though not one that parity forbids, and can shrink the spread between polarisations.", "The onsets share the error of HSE06's gap. In our tests on 150 semiconductors to which it gave 1 to 4 eV, HSE06 missed the measured gap by 0.3 eV on average, and was up to about 1 eV too narrow in ionic ones.", "Coordinates of k are in the reciprocal axes of the conventional cell.", "The remaining notes are on the crystal's structure and ground state.", "The gap in r²SCAN is typically 20 to 30% too narrow, by our tests."], "structure": {"cell": {"a": 5.876, "b": 11.278, "c": 6.139, "beta": 102.24}, "sites": [["K", "2a", 0, 0, 0], ["K", "4g", 0, 0.3203, 0], ["Bi", "2d", 0, 0.5, 0.5], ["Hg", "4h", 0, 0.1522, 0.5], ["O", "4i", 0.3194, 0, 0.7474], ["O", "8j", 0.2377, 0.3606, 0.677]], "relaxed_in": "r²SCAN", "starting_structure": "a guess, made by putting other elements into another crystal's structure, and relaxing or resizing it with learned potentials"}, "values": {"refractive_index_at_long_wavelengths": 2.02, "electronic_permittivity": 4.07, "refractive_index_at_589_nm": 2.1, "refractive_index_at_589_nm_by_polarisation": {"at 38° from c": 1.99, "along b": 2.05, "at 26° from a": 2.25}, "birefringence_at_long_wavelengths": 0.238, "birefringence_at_589_nm": 0.253, "abbe_number": null, "onset_of_direct_absorption_at_1_per_μm_eV": 2.72, "onset_above_band_gap_eV": 0.35, "onset_of_direct_absorption_at_10_per_μm_eV": 3.88, "direct_absorption_at_589_nm_per_μm": 0, "efficiency_of_an_ideal_solar_cell_0.5_μm_thick_by_direct_absorption_percent": 6.6}, "ground_state": {"method": "r²SCAN", "program": "dft", "energy_above_hull_meV_per_atom": 0, "magnetic_order": "none"}, "notes_on_the_results": {"notes": ["Every transition is moved up by 0.92 eV, which makes the least direct gap 2.69 eV, as in HSE06. The band gap in HSE06 is 2.36 eV, and without phonons nothing is absorbed between the two.", "The transition across r²SCAN's least direct gap, at a point near k = (0, 0.25, 0.01), is weak: its Kane energy 2|p|²/m is 0.18 eV, as a mean over polarisations. The first transition at that point whose mean Kane energy is 1 eV or more lies 1.48 eV higher.", "Some polarisation reaches 1 per μm at 2.69 eV, and at 3.24 eV all of them do, a spread of 0.55 eV. The first polarisation lies along b and the last at 25° from c, 90° apart.", "Up to 10 eV, the mean ε₂, smoothed by 0.1 eV, has peaks of 2.2 at 4.3 eV, 5.2 at 6.5 eV and 5.2 at 7.3 eV.", "The mean index rises by 0.0851 from 656 to 486 nm, for an Abbe number of 12.9, which doesn't count, since the crystal absorbs at or near those wavelengths.", "Sunlight (AM1.5G) offers 8.0 mA/cm² above the band gap of 2.36 eV, of which a film 500 nm thick on a mirror, with no reflection at its front, absorbs 3.5 by direct transitions. With only the radiative loss of a perfect absorber with that gap, a film's efficiency would be 6.6%. With so indirect a gap a real film also absorbs with a phonon's help, as silicon does, and could be far more efficient."]}, "run_times": {"this_property": ["HSE06 single point with band energies (12 atoms, 80 k-points, bands at 4 k-points): 13 s on 16 vCPUs (AMD EPYC).", "r²SCAN single point with independent-particle optics (12 atoms, 96 k-points, 48-point k-mesh for the optics, 100 bands, k·p interpolation between the k-points): 52 s on 4 vCPUs (Intel Xeon).", "r²SCAN single point with independent-particle optics (12 atoms, 96 k-points, 1 k-point for the optics, 19 empty bands): 20 s on 4 vCPUs (Intel Xeon).", "Together these used 8.3 vCPU-minutes."]}}